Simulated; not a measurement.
{"formula": "C17H13F4NO", "space_group": "P-1", "property": "electric field gradients and quadrupole couplings", "method": {"name": "r²SCAN+rVV10", "program": "dft", "known_error": "In our tests on 74 crystals, 83 quadrupole couplings of various elements lay typically 10% from the measured ones, and within 25% four times in five, though small ones can be far off."}, "notes": ["The gradients are for atoms at rest. Vzz is the tensor's principal value of largest size. A coupling is the size of eQVzz/h, for the isotope's tabulated quadrupole moment Q (Stone, IAEA, INDC(NDS)-0833, 2021). A site's number counts its element's sites in the structure's order.", "Our tests had no ²H, and no ¹⁴N in a molecule. Where water or a CH₃, NH₃ or NH₄ group turns, a measured coupling is an average, and can be far smaller.", "The remaining notes are on the crystal's structure and ground state.", "In a crystal of molecules, the gap in r²SCAN+rVV10 was typically 35 to 45% narrower than by G₀W₀ in our tests."], "caution": "Some of these results are doubtful; see the notes after them.", "structure": {"cell": {"a": 6.909, "b": 9.869, "c": 10.273, "alpha": 74.52, "beta": 87.88, "gamma": 78.48}, "sites": [["C", "2i", 0.0322, 0.0348, 0.307], ["C", "2i", 0.1374, 0.5271, 0.814], ["C", "2i", 0.1457, 0.5264, 0.6795], ["C", "2i", 0.1594, 0.3966, 0.9108], ["C", "2i", 0.1761, 0.4016, 0.6379], ["C", "2i", 0.1886, 0.2681, 0.8731], ["C", "2i", 0.1973, 0.2722, 0.736], ["C", "2i", 0.2147, 0.0234, 0.2202], ["C", "2i", 0.2104, 0.1299, 0.9755], ["C", "2i", 0.2587, 0.8827, 0.182], ["C", "2i", 0.2862, 0.7527, 0.2803], ["C", "2i", 0.2774, 0.8838, 0.0456], ["C", "2i", 0.3287, 0.6237, 0.2446], ["C", "2i", 0.3184, 0.7538, 0.0103], ["C", "2i", 0.3432, 0.6245, 0.1092], ["C", "2i", 0.3871, 0.1653, 0.3447], ["C", "2i", 0.4018, 0.0393, 0.2864], ["H", "2i", -0.0032, 0.139, 0.329], ["H", "2i", 0.0918, 0.9788, 0.7476], ["H", "2i", 0.0559, 0.9517, 0.4025], ["H", "2i", 0.1132, 0.6277, 0.8415], ["H", "2i", 0.1551, 0.3938, 0.0167], ["H", "2i", 0.1807, 0.4063, 0.5314], ["H", "2i", 0.2189, 0.1729, 0.7067], ["H", "2i", 0.2752, 0.7509, 0.3862], ["H", "2i", 0.3511, 0.523, 0.3224], ["H", "2i", 0.3313, 0.7568, 0.904], ["H", "2i", 0.3761, 0.5241, 0.081], ["H", "2i", 0.4488, 0.9437, 0.3694], ["H", "2i", 0.5202, 0.0428, 0.2125], ["O", "2i", 0.1686, 0.1448, 0.1005], ["N", "2i", 0.2605, 0.0107, 0.9431], ["F", "2i", 0.1223, 0.6533, 0.5845], ["F", "2i", 0.2825, 0.1519, 0.4602], ["F", "2i", 0.3036, 0.292, 0.2607], ["F", "2i", 0.4307, 0.8208, 0.6225]], "relaxed_in": "r²SCAN+rVV10", "starting_structure": "a measured one from the Crystallography Open Database"}, "values": {"sites": {"C1": {"Vzz_1e21_V_per_m2": 1.08, "asymmetry": 0.46}, "C2": {"Vzz_1e21_V_per_m2": 2.18, "asymmetry": 0.25}, "C3": {"Vzz_1e21_V_per_m2": -4.61, "asymmetry": 0.76}, "C4": {"Vzz_1e21_V_per_m2": 3.22, "asymmetry": 0.08}, "C5": {"Vzz_1e21_V_per_m2": 2.15, "asymmetry": 0.27}, "C6": {"Vzz_1e21_V_per_m2": 1.9, "asymmetry": 0.74}, "C7": {"Vzz_1e21_V_per_m2": 3.29, "asymmetry": 0.08}, "C8": {"Vzz_1e21_V_per_m2": 4.37, "asymmetry": 0.23}, "C9": {"Vzz_1e21_V_per_m2": -3.53, "asymmetry": 0.18}, "C10": {"Vzz_1e21_V_per_m2": 1.88, "asymmetry": 0.75}, "C11": {"Vzz_1e21_V_per_m2": 2.76, "asymmetry": 0.13}, "C12": {"Vzz_1e21_V_per_m2": -2.37, "asymmetry": 0.7}, "C13": {"Vzz_1e21_V_per_m2": 2.67, "asymmetry": 0.16}, "C14": {"Vzz_1e21_V_per_m2": 2.42, "asymmetry": 0.35}, "C15": {"Vzz_1e21_V_per_m2": 2.96, "asymmetry": 0.15}, "C16": {"Vzz_1e21_V_per_m2": -4.44, "asymmetry": 0.03}, "C17": {"Vzz_1e21_V_per_m2": 1.42, "asymmetry": 0.82}, "H1": {"Vzz_1e21_V_per_m2": 2.79, "asymmetry": 0.04, "isotope": "2H", "quadrupole_coupling_size_MHz": 0.193, "highest_NQR_line_MHz": 0.146}, "H2": {"Vzz_1e21_V_per_m2": 2.71, "asymmetry": 0.02, "isotope": "2H", "quadrupole_coupling_size_MHz": 0.187, "highest_NQR_line_MHz": 0.141}, "H3": {"Vzz_1e21_V_per_m2": 2.81, "asymmetry": 0.04, "isotope": "2H", "quadrupole_coupling_size_MHz": 0.194, "highest_NQR_line_MHz": 0.147}, "H4": {"Vzz_1e21_V_per_m2": 2.86, "asymmetry": 0.07, "isotope": "2H", "quadrupole_coupling_size_MHz": 0.198, "highest_NQR_line_MHz": 0.152}, "H5": {"Vzz_1e21_V_per_m2": 2.88, "asymmetry": 0.04, "isotope": "2H", "quadrupole_coupling_size_MHz": 0.199, "highest_NQR_line_MHz": 0.151}, "H6": {"Vzz_1e21_V_per_m2": 2.92, "asymmetry": 0.06, "isotope": "2H", "quadrupole_coupling_size_MHz": 0.202, "highest_NQR_line_MHz": 0.154}, "H7": {"Vzz_1e21_V_per_m2": 2.92, "asymmetry": 0.04, "isotope": "2H", "quadrupole_coupling_size_MHz": 0.202, "highest_NQR_line_MHz": 0.153}, "H8": {"Vzz_1e21_V_per_m2": 2.86, "asymmetry": 0.07, "isotope": "2H", "quadrupole_coupling_size_MHz": 0.198, "highest_NQR_line_MHz": 0.152}, "H9": {"Vzz_1e21_V_per_m2": 2.94, "asymmetry": 0.07, "isotope": "2H", "quadrupole_coupling_size_MHz": 0.203, "highest_NQR_line_MHz": 0.156}, "H10": {"Vzz_1e21_V_per_m2": 2.9, "asymmetry": 0.06, "isotope": "2H", "quadrupole_coupling_size_MHz": 0.2, "highest_NQR_line_MHz": 0.153}, "H11": {"Vzz_1e21_V_per_m2": 2.9, "asymmetry": 0.05, "isotope": "2H", "quadrupole_coupling_size_MHz": 0.2, "highest_NQR_line_MHz": 0.153}, "H12": {"Vzz_1e21_V_per_m2": 2.72, "asymmetry": 0.06, "isotope": "2H", "quadrupole_coupling_size_MHz": 0.188, "highest_NQR_line_MHz": 0.144}, "H13": {"Vzz_1e21_V_per_m2": 2.48, "asymmetry": 0.05, "isotope": "2H", "quadrupole_coupling_size_MHz": 0.171, "highest_NQR_line_MHz": 0.131}, "O": {"Vzz_1e21_V_per_m2": 16.6, "asymmetry": 0.51, "isotope": "17O", "quadrupole_coupling_size_MHz": 10.2, "highest_NQR_line_MHz": 2.94}, "N": {"Vzz_1e21_V_per_m2": -7.14, "asymmetry": 0.33, "Vzz_axis": "at 56° to its shortest bond (to C)", "isotope": "14N", "quadrupole_coupling_size_MHz": 3.53, "highest_NQR_line_MHz": 2.94}, "F1": {"Vzz_1e21_V_per_m2": 27.1, "asymmetry": 0.19}, "F2": {"Vzz_1e21_V_per_m2": 27.0, "asymmetry": 0.05}, "F3": {"Vzz_1e21_V_per_m2": 27.1, "asymmetry": 0.07}, "F4": {"Vzz_1e21_V_per_m2": 26.9, "asymmetry": 0.05}}}, "ground_state": {"method": "r²SCAN+rVV10", "program": "dft", "energy_above_hull_meV_per_atom": 253, "magnetic_order": "none"}, "notes_on_the_results": {"notes": ["By Löwdin's projections, N's p orbital along the axis of Vzz holds 1.58 electrons, and the two across it 1.20 each on average. These counts move charge from anions to cations, so they compare only between sites with like neighbours, and to about 0.03 electron. In our tests such counts followed large changes of a gradient, but not always those of about 10%.", "Where the asymmetry is near 1, Vzz's sign and axis say little.", "The remaining notes are on the crystal's structure and ground state.", "Its volume ends 9% smaller than in the measured structure from which it began. The calculation leaves out thermal and zero-point expansion."]}, "run_times": {"this_property": ["r²SCAN+rVV10 single point with electric field gradients (72 atoms, 72 k-points): 40 s on 16 vCPUs (Intel Xeon).", "r²SCAN+rVV10 single point (72 atoms, 72 k-points): 73 s on 16 vCPUs (Intel Xeon).", "Together these used 30 vCPU-minutes."]}}